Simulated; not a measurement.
{"formula": "GaAlS3", "space_group": "P2_1/m", "property": "orbital make-up of the electronic states", "method": {"name": "r²SCAN+rVV10, with Löwdin's projections of the states", "program": "our DFT code", "known_error": "In our tests on 61 crystals, our DFT code and VASP agreed within 0.05 eV on a centre and 1 point on a share nine times in ten, but another choice of orbitals often changes a share by 10 to 60% of itself, and typically moves a centre by 0.1 eV, or by 0.3 for an early metal's d and 0.7 for a metal's p."}, "notes": ["Our DFT code projects the states on free atoms' orbitals, made orthogonal by Löwdin's method, and our own script averages over energy, so counts and shares are approximate.", "A shell's centre is the mean energy of the middle 80% of its filled states, over all its element's atoms, and its marks are the means around their 10% and 90% points. Its count includes its share of the bonds, so a formally empty shell has one too.", "Energies are from the valence-band top, and states are counted down to −17 eV. A shell may have gaps between its marks, so its centre is a mean and needn't be a level. Weight in a distant band can pull a mark far out, and the centre too.", "The shares of the highest filled and the lowest empty state are means over any states that are degenerate with them. Those within 0.3 eV can differ, since a flatter band nearby can outweigh that state.", "The remaining notes are on the crystal's structure and ground state.", "The gap in r²SCAN+rVV10 is typically 20 to 30% too narrow, by our tests."], "caution": "Some of these results are doubtful; see the notes after them.", "structure": {"cell": {"a": 6.779, "b": 3.518, "c": 8.88, "beta": 99.72}, "sites": [["Ga", "2e", 0.1843, 0.25, 0.3206], ["Al", "2e", 0.3263, 0.25, 0.8815], ["S", "2e", 0.435, 0.25, 0.1475], ["S", "2e", 0.7498, 0.25, 0.5328], ["S", "2e", 0.8985, 0.25, 0.1426]], "relaxed_in": "r²SCAN+rVV10", "starting_structure": "a calculated one from the Alexandria database"}, "values": {"filled_shells": {"Ga 4s": {"electrons_per_atom": 0.9, "centre_eV": -7.77, "lower_mark_eV": -13.5, "upper_mark_eV": -4.1}, "Ga 4p": {"electrons_per_atom": 1.7, "centre_eV": null, "lower_mark_eV": null, "upper_mark_eV": -1.8}, "Al 3p": {"electrons_per_atom": 1.6, "centre_eV": null, "lower_mark_eV": null, "upper_mark_eV": -2.3}, "S 3p": {"electrons_per_atom": 4.7, "centre_eV": -2.87, "lower_mark_eV": -6.0, "upper_mark_eV": -0.8}}, "shares_within_0.3_eV_of_the_valence_band_top_percent": {"S 3p": 95, "Ga 4p": 3, "the rest": 2}, "shares_within_0.3_eV_of_the_conduction_band_bottom_percent": {"S 3p": 21, "Al 3p": 19, "Ga 4s": 13, "Ga 4p": 6, "the rest": 40}, "shares_of_the_highest_filled_state_percent": {"S 3p": 95, "Ga 4p": 2, "the rest": 2}, "shares_of_the_lowest_empty_state_percent": {"Al 3p": 21, "S 3p": 19, "Ga 4s": 15, "Ga 4p": 6, "the rest": 40}}, "ground_state": {"method": "r²SCAN+rVV10", "program": "our DFT code", "energy_above_hull_meV_per_atom": 107, "magnetic_order": "none"}, "notes_on_the_results": {"notes": ["Part of Ga 4p lies far down, among the s bands, which pull its lower mark down to −13.1 eV, and can pull its centre too, which comes out at −6.05 eV, so neither is given as a value.", "Part of Al 3p lies far down, among the s bands, which pull its lower mark down to −13.9 eV, and can pull its centre too, which comes out at −7.09 eV, so neither is given as a value.", "The rest of the states lies in shells that aren't named, such as most elements' outer s, or in no orbital, as between the atoms. At the conduction-band bottom it is so large that the named shells are a poor description.", "The remaining notes are on the crystal's structure and ground state.", "The crystal lies 107 meV per atom above another structure of this formula, one built by analogy with a form of GaCrSe₃, in space group Pnma."]}, "run_times": {"this_property": ["Our DFT code, r²SCAN+rVV10 single point with density of states (10 atoms, 84 k-points, 1,008-point k-mesh for the density of states): 25 s on 16 vCPUs (Intel Xeon)."]}}